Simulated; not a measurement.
{"formula": "Sn2SeS3", "space_group": "Cm", "property": "Seebeck coefficient against doping and temperature", "of": {"carriers": "holes"}, "method": {"name": "Boltzmann equation at a constant relaxation time, on r²SCAN's bands with spin–orbit coupling and without rVV10", "program": "The DFT code and BoltzTraP2 26.3.1", "known_error": "In our only tests with gaps over 1 eV in r²SCAN, on three oxides and TiCoSb, whose gaps reach 2.2 eV, it fell short of all 14 measured coefficients, typically by a third."}, "notes": ["BoltzTraP2 interpolated the bands from 585 k-points that symmetry leaves distinct, and misses further points near the edges by about 2 meV.", "Each mass is that of one parabolic band with as many holes and the same conductivity or Seebeck coefficient.", "While one sign of carrier conducts, the coefficient depends on how the relaxation time changes with energy, and not on its length. The second set of values has scattering in proportion to the density of states, which in doped crystals missed measurements by more, nearly always falling short, and sometimes had the wrong sign.", "Doping only moves the Fermi level in the static crystal's bands, which is crude at 10²¹ per cm³. Phonon drag and polarons are left out, and whether the crystal can be so doped or so heated isn't calculated.", "The remaining notes are on the crystal's structure and ground state.", "The gap in r²SCAN+rVV10 is typically 20 to 30% too narrow, by our tests."], "caution": "Some of these results are doubtful; see the notes after them.", "values": {"net_doping_per_cm3": [1e+18, 1e+19, 1e+20, 1e+21], "seebeck_coefficient_microvolt_per_K": {"300 K": [636, 438, 243, 81], "600 K": [725, 527, 331, 149], "900 K": [751, 584, 387, 200]}, "seebeck_coefficient_with_scattering_by_density_of_states_microvolt_per_K": {"300 K": [570, 372, 184, 26], "600 K": [665, 467, 271, 95], "900 K": [623, 525, 329, 145]}, "seebeck_coefficient_by_axis_microvolt_per_K": {"best conducting": {"300 K": [628, 430, 234, 64], "600 K": [703, 505, 307, 120], "900 K": [729, 552, 354, 163]}, "second": {"300 K": [683, 486, 297, 133], "600 K": [787, 589, 391, 200], "900 K": [813, 637, 439, 245]}, "third": {"300 K": [727, 529, 335, 168], "600 K": [838, 640, 442, 250], "900 K": [773, 683, 486, 287]}}, "conductivity_over_relaxation_time_1e18_per_ohm_m_s": {"300 K": [0.032, 0.32, 3.0, 21], "600 K": [0.021, 0.21, 2.0, 16], "900 K": [0.016, 0.16, 1.6, 14]}, "conductivity_over_relaxation_time_by_axis_1e18_per_ohm_m_s": {"best conducting": {"300 K": [0.083, 0.83, 7.9, 48], "600 K": [0.049, 0.48, 4.7, 35], "900 K": [0.033, 0.33, 3.2, 26]}, "second": {"300 K": [0.009, 0.09, 0.9, 10], "600 K": [0.0095, 0.095, 0.95, 9.7], "900 K": [0.0097, 0.095, 0.95, 9.5]}, "third": {"300 K": [0.0029, 0.029, 0.3, 3.9], "600 K": [0.0045, 0.045, 0.45, 5.1], "900 K": [0.006, 0.057, 0.57, 6.1]}}, "undoped_seebeck_coefficient_microvolt_per_K": {"900 K": -454}, "undoped_seebeck_coefficient_with_scattering_by_density_of_states_microvolt_per_K": {"900 K": -716}, "undoped_seebeck_coefficient_by_axis_microvolt_per_K": {"best conducting": {"900 K": -310}, "second": {"900 K": -749}, "third": {"900 K": -190}}, "undoped_conductivity_over_relaxation_time_1e18_per_ohm_m_s": {"900 K": 0.0048}, "undoped_conductivity_over_relaxation_time_by_axis_1e18_per_ohm_m_s": {"best conducting": {"900 K": 0.0074}, "second": {"900 K": 0.0053}, "third": {"900 K": 0.0019}}, "undoped_carriers_of_each_sign_per_cm3": {"900 K": 7.3e+16}, "fermi_level_below_the_valence_band_top_eV": {"300 K": [-0.13, -0.07, 0.0, 0.09], "600 K": [-0.32, -0.2, -0.08, 0.06], "900 K": [-0.54, -0.36, -0.18, 0.02]}, "conductivity_mass_in_electron_masses": {"300 K": [0.89, 0.89, 0.93, 1.4], "600 K": [1.4, 1.4, 1.4, 1.7], "900 K": [1.8, 1.8, 1.8, 2.0]}, "seebeck_mass_in_electron_masses": {"300 K": [3.0, 3.0, 3.0, 2.8], "600 K": [3.0, 3.0, 3.0, 3.0], "900 K": [3.1, 3.1, 3.1, 3.2]}, "highest_power_factor_over_relaxation_time_1e10_W_per_m_K2_s": {"300 K": 21, "600 K": 37, "900 K": 56}, "doping_at_that_power_factor_per_cm3": {"300 K": 3e+20, "600 K": 7e+20, "900 K": 1e+21}, "seebeck_coefficient_at_that_power_factor_microvolt_per_K": {"300 K": 170, "600 K": 174, "900 K": 200}, "gap_of_these_bands_eV": 1.38}, "structure": {"cell": {"a": 13.688, "b": 3.704, "c": 6.407, "beta": 117.83}, "sites": [["Sn", "2a", 0, 0, 0], ["Sn", "2a", 0.5004, 0, 0.4974], ["Se", "2a", 0.1332, 0, 0.7982], ["S", "2a", 0.3799, 0, 0.711], ["S", "2a", 0.6196, 0, 0.2848], ["S", "2a", 0.8798, 0, 0.2128]], "relaxed_in": "r²SCAN+rVV10", "starting_structure": "a calculated one from the Open Quantum Materials Database"}, "ground_state": {"method": "r²SCAN+rVV10", "program": "dft", "energy_above_hull_meV_per_atom": 7, "magnetic_order": "none"}, "notes_on_the_results": {"notes": ["The undoped crystal's own electrons and holes change the coefficient by 10 μV/K or more up to 10¹⁸ per cm³ at 900 K, and the second set's often at heavier doping and lower temperature too. Those values hang on the gap, and on giving electrons and holes the same relaxation time. r²SCAN usually makes a gap too narrow. HSE06 gives these bands a gap of 1.79 eV.", "The bands have a gap of 1.38 eV, against a gap of 1.41 eV without spin–orbit coupling.", "Within 0.3 eV of their top, the valence bands have maxima at the zone-boundary point k = (1, 0, 0) (one valley), at a point near k = (0.21, 0.14, −0.14) (4 valleys, in one spin–orbit branch, 0.09 eV lower), at Γ (one valley, 0.17 eV lower), at a point near k = (0.29, 0.12, −0.12) (4 valleys, in one spin–orbit branch, 0.18 eV lower) and further off at other points. Here k is in the reciprocal axes of the conventional cell. Valleys with a barrier of under 15 meV between them count as one. Where the coupling parts the spins, a valley that is named for a point may lie beside it.", "The undoped values hang on the gap, and the coefficient above all on the assumption that electrons and holes have the same relaxation time. At 900 K they hold only for a perfect crystal, since a real one's defects can outnumber so few carriers. At 300 and 600 K the gap is too wide for the sums to give them.", "The values without an axis are for grains of all orientations side by side. In so low a symmetry the axes are the conductivity's principal ones, which are found anew at each doping and temperature. It can conduct under 5% as well along the third as it does at best, so the coefficient there is of little use, and a few carriers of the other sign can set it.", "The highest power factor is sought among the dopings of 10¹⁷ to 10²¹ per cm³ that give the coefficient the carriers' own sign, and leave the Fermi level within 0.5 eV of the gap. At 900 K it is still rising at one of those limits.", "The remaining notes are on the crystal's structure and ground state.", "The crystal's relaxation moved far from the starting structure."]}, "run_times": {"this_property": ["r²SCAN single point, 2 runs (6 atoms): 8 s (60 k-points) and 18 s (240 k-points) on 4 vCPUs (AMD EPYC).", "r²SCAN single point with band energies, 3 runs (6 atoms, 60 k-points): from 8 s (bands at 11 k-points) to 17 s (bands at 113 k-points) on 4 vCPUs (AMD EPYC), summing to 34 s.", "r²SCAN+SOC single point with band energies, 3 runs (6 atoms, 60 k-points): from 11 s (bands at 72 k-points) to 28 s (bands at 295 k-points) on 16 vCPUs (AMD EPYC), summing to 57 s.", "BoltzTraP2, band interpolation and Boltzmann transport (6 atoms, 18 bands, 585 irreducible k-points): 10 s on 4 vCPUs (AMD EPYC).", "BoltzTraP2, band interpolation and search for valleys (6 atoms, 18 bands, 585 irreducible k-points): 6 s on 4 vCPUs (AMD EPYC).", "Together these used 20 vCPU-minutes."]}}